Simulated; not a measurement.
{"title": "the dangling bond of (*C)₃Si• taking Cl from Cl₂, on 4H-SiC(0001), with one H on each top Si atom", "sort": "a dangling bond's halogenation", "process": "chemical etching, by neutral molecules or atoms in a vacuum, with no ions, light or solvent", "equation": "(*C)₃Si• + Cl₂(g) → (*C)₃SiCl + Cl(g)", "notation": "A star marks an atom that is bound to the rest of the solid, a dot a dangling bond, and (g) one molecule or atom in the gas.", "surface": "4H-SiC(0001), with one H on each top Si atom. On the reacting Si atom, H was taken off, which leaves a dangling bond.", "molecules": ["Cl₂, chlorine"], "series": [{"series": "A dangling bond takes a halogen from a molecule (the surface: 4H-SiC(0001), with one H on each top Si atom; the site: 1; the atom's end groups: none; the atom's bonds to the solid: 3)", "what_changes": "the etchant", "here": "Cl₂"}, {"series": "A dangling bond takes a halogen from a molecule (the etchant: Cl₂; the atom's end groups: none; the atom's bonds to the solid: 3)", "what_changes": "the surface and its site", "here": "4H-SiC(0001), with one H on each top Si atom; site 1; (*C)₃Si"}], "method": {"slab": "The slab was cut from the bulk crystal, with 4 bilayers and an H-capped back. The lowest bilayer and its H are held. For this record DFT relaxed all but the 36 held atoms of the slab's 119 (Si₄₈C₄₈H₂₃), in a periodic cell of 10.65 by 10.65 Å at 120° (0.98 nm²) that is 27.5 Å high. The cell's sides and the held atoms' places were set beforehand, with our DFT code, another plane-wave PAW code.", "dft": "Plane-wave PAW DFT in VASP 6.6.1, with a cutoff of 500 eV, the Γ point alone, Gaussian smearing of 0.01 eV and a dipole correction. Each gas is one molecule in a box, at the same cutoff. The PAW datasets are VASP's C_GW_new, Cl_h, H_GW and Si, whose projectors are applied in real space on slabs. Structures were converged on r²SCAN+rVV10's own forces, to 0.03 eV/Å unless a doubt says otherwise, by our optimiser, in which a learned potential only chooses the next point. Each energy is then a single point from a fresh start, with its total moment held at a whole number. Where a closed shell on a slab had orbitals that polarise easily, or a narrow gap, a start with opposed moments was tried too, and a triplet if that won, if the gap was narrow or, in r²SCAN+rVV10, if one atom had filled and empty levels close together. A molecule with a small gap was tried at other total moments. Other methods began from r²SCAN+rVV10's moments, and on a slab kept an open shell's total. The lowest state is given, and that search can miss a lower one. The values in HSE06-D3(BJ), rev-vdW-DF2 and RPBE are such single points on r²SCAN+rVV10's structures, and not those methods' own minima or saddles. RPBE has no dispersion term, so can put a state that dispersion binds, as it does a large adsorbed molecule, far too high. Short launches in RPBE start each run, seed its spins, and print the charges of r²SCAN+rVV10's orbitals, which they then hold still. Their energies and forces, of which VASP can warn, aren't used. HSE06's exact exchange is on VASP's coarser grid (PRECFOCK = Fast), which by an estimate puts about 1% of such cases off by 0.02 to 0.05 eV, or over 10% of a small value.", "search": "Paths were searched with the potential PET-MAD (PET-MAD-S 1.6, learned from r²SCAN without spin), with D3(BJ) added. From 1 choice of reacting atoms it relaxed 80 poses with the bonds half made, tried to climb from 12 of them to saddles, and drove the bonds from 10 other starts, and found 10 paths, repeats included. One of the lowest paths was then tried in DFT. A lower path, or another reaction altogether, may exist. Any barrier between the gas and the path's start wasn't searched for in DFT. Beside those counts, a second search from 30 new starts, with another learned potential, offered DFT no further path. The lowest product was also sought by a second search, from new starts.", "clusters": "A value “on a cluster” is the slab's in HSE06-D3(BJ), plus the named method's less HSE06-D3(BJ)'s on C3H9Cl2Si, which is cut from each structure around the reacting atoms, with H on its 9 cut bonds. A gas is its own cluster. Those runs are PySCF's, all-electron and scalar-relativistic (X2C), with density fitting and no counterpoise correction. The functionals are in x2c-TZVPPall with added diffuse functions, and the VV10 and rVV10 terms are evaluated on densities that were converged without them. CCSD(T) is on restricted Hartree–Fock orbitals in x2c-TZVPPall, with a frozen core, and without the empty natural orbitals that MP2 and HSE06 hardly fill. MP2 adds those orbitals and the step to x2c-QZVPPall with diffuse functions, without extrapolating. Whatever the cluster leaves out, such as most of a molecule's binding by dispersion, stays the hybrid's. As a test of the cut, the change from r²SCAN+rVV10 to HSE06-D3(BJ) in the reaction energy differs by 0.09 eV between cluster and slab, or 4% of that value. In six steps of deposition, ωB97M-V's values on a cluster lay a mean 0.07 eV (6%) from its values on the whole slab in our DFT code, mostly binding more, and 0.19 eV (25%) for one adsorption.", "zero_point_terms": "They are harmonic, from the vibrations of 6 atoms at and around the reacting bonds, with all the others held. DFT's are from central differences of 0.03 Å, which soften the turning of an X–H, so that a free H₂'s or HF's reads up to about 200i cm⁻¹. "}, "known_errors": ["For five abstractions of H from silanes and germane by H or Br atoms in the gas, whose measured activation energies are 0.03 to 0.22 eV, r²SCAN+rVV10 and HSE06-D3(BJ) gave no barrier, and CCSD(T) on r²SCAN+rVV10's paths was 67% too low, so all missed our mark. These checks, and any counts of repeated searches, are from calculations in our DFT code, another code. The quickest 26 of 28 steps that were searched afresh in both codes had the same sort of outcome, though in one a search found only a part of the path. Their r²SCAN+rVV10 barriers and other energies differed by a mean 0.018 eV (under 2%), and by at most 0.05 eV but for two reaction energies (0.13 and 0.28 eV), whose searches probably found different products. The other 2 weren't compared.", "In a random 44 steps with a whole barrier, a harder search from another seed moved that by a mean 0.04 eV (3%), and lowered no highest saddle by over 0.05 eV, but in two it found only a barrier 0.3 or 0.5 eV (5 or 48%) higher. Of eight with a partial or stray path, it lowered one by 1.05 eV (75% of those barriers' mean). Of 11 with no barrier, it gave a saddle in one. ", "Energies are electronic ones, extrapolated to no smearing, with no zero-point, thermal or entropy terms and no spin–orbit coupling. They hold for this slab and coverage, and the slab's size wasn't varied for this case."], "doubts": ["Semilocal DFT spreads an unpaired electron too widely, which usually lowers a radical's barriers, and can remove them.", "Spin–orbit coupling is left out. It would lower the freed halogen atom, so the reaction energy is too high, and more so for Br than for Cl."], "reacting_bonds": {"mechanism_searched": "The reacting Si atom takes Cl from the molecule, whose rest leaves as a radical.", "site_and_mechanism": "directly", "bonds_to_form": ["Si85–Cl120"], "bonds_to_break": ["Cl120–Cl121"]}, "outcome": "No barrier was found along this path. DFT followed it downhill to the reacted state. It starts 0.48 eV below the reactants apart, with the gas's nearest atom 3.2 Å from one of the surface's. The step's largest rise is from the path's end to the products apart.", "values": [{"quantity": "barrier from the path's start to its end", "definition": "No saddle was found, in r²SCAN+rVV10. The other methods didn't test that.", "eV": {"r²SCAN+rVV10": 0.0}}, {"quantity": "largest rise", "definition": "Each method's own largest rise from one state to a later one, between the reactants and the products, among the states that it calculated. In r²SCAN+rVV10 it's from the path's end to the products apart.", "eV": {"r²SCAN+rVV10": 0.27, "CCSD(T) on a cluster": 0.07, "HSE06-D3(BJ)": 0.24, "rev-vdW-DF2": 0.39, "RPBE": 0.11, "ωB97M-V on a cluster": 0.16}, "agreement": "The slab's 3 methods with dispersion span 0.15 eV, or 56% of r²SCAN+rVV10's value.", "zero_point_term_to_add_eV": {"r²SCAN+rVV10": -0.01}}, {"quantity": "reaction energy", "definition": "The energy of the products apart less that of the reactants apart. It's negative where the step releases energy. The surface after was relaxed from this path's end, and may not be in its lowest form.", "eV": {"r²SCAN+rVV10": -2.28, "CCSD(T) on a cluster": -2.56, "HSE06-D3(BJ)": -2.34, "rev-vdW-DF2": -2.0, "RPBE": -1.67, "ωB97M-V on a cluster": -2.54}, "agreement": "The slab's 3 methods with dispersion agree on the sign, and span 0.34 eV, or 15% of r²SCAN+rVV10's value. RPBE, without dispersion, has the same sign as r²SCAN+rVV10.", "zero_point_term_to_add_eV": {"r²SCAN+rVV10": 0.02}}, {"quantity": "reaction energy before anything leaves", "definition": "The energy of the path's end less that of the reactants apart.", "eV": {"r²SCAN+rVV10": -2.55, "CCSD(T) on a cluster": -2.64, "HSE06-D3(BJ)": -2.58, "rev-vdW-DF2": -2.38, "RPBE": -1.78, "ωB97M-V on a cluster": -2.7}, "agreement": "The slab's 3 methods with dispersion agree on the sign, and span 0.20 eV, or 8% of r²SCAN+rVV10's value. RPBE, without dispersion, has the same sign as r²SCAN+rVV10.", "zero_point_term_to_add_eV": {"r²SCAN+rVV10": 0.03}}, {"quantity": "desorption energy of what leaves", "definition": "The energy of the products apart less that of the path's end. It includes the surface's relaxation afterwards, and no barrier to it was searched for.", "eV": {"r²SCAN+rVV10": 0.27, "CCSD(T) on a cluster": 0.07, "HSE06-D3(BJ)": 0.24, "rev-vdW-DF2": 0.39, "RPBE": 0.11, "ωB97M-V on a cluster": 0.16}, "agreement": "The slab's 3 methods with dispersion agree on the sign, and span 0.15 eV, or 56% of r²SCAN+rVV10's value. RPBE, without dispersion, has the same sign as r²SCAN+rVV10.", "zero_point_term_to_add_eV": {"r²SCAN+rVV10": -0.01}}], "notes": ["A separate search over sites and conformers found no product of this equation alone that lies more than 0.05 eV below this path's.", "HSE06-D3(BJ)'s values, and any that build on them, are less sure for the path's end, where r²SCAN+rVV10's gap is under 0.3 eV, since exact exchange on so few k-points can open a false gap."], "states": {"about": "All of these are r²SCAN+rVV10's, unless a key names another method. An atom's number is its place in the cell, and a bonded neighbour is any atom within about 1.3 times the sum of the covalent radii, which at a saddle can be a mere contact. Energies count from the surface before the step, with any arriving gas far away. An atom's moment is that within its Voronoi cell. A slab's gap and edges are those of the whole thin slab at its k-points, surface states and underside included, so they aren't the material's own. Where a molecule has no bound empty level, its LUMO is a state of its box. The dipole is the whole cell's, and is positive where its positive end is on top. Bader's charges are from VASP's smooth valence density, in basins that critic2 found, and in tests lay up to 0.23 e from those of our DFT code (about 6% of Si's, and 10% of H's). ", "in_order": [{"state": "the surface before the step", "is": "a minimum", "bonded_neighbours_Å": {"Si85": "C82 1.88, C73 1.88, C83 1.88"}, "bader_charges_e": {"Si85": 2.06}, "moments_muB": {"cell": 1.0, "Si85": 0.64}, "gap_eV": {"r²SCAN+rVV10": 1.74, "HSE06-D3(BJ)": 2.21}, "band_edges_from_the_vacuum_eV": {"r²SCAN+rVV10": {"highest_filled": -5.37, "lowest_empty": -3.63}, "HSE06-D3(BJ)": {"highest_filled": -5.63, "lowest_empty": -3.42}}, "dipole_e_Å": -1.04}, {"state": "the arriving gas", "is": "a molecule of Cl₂", "lengths_Å": {"Cl120–Cl121": 1.99}, "bonded_neighbours_Å": {"Cl120": "Cl121 1.99", "Cl121": "Cl120 1.99"}, "bader_charges_e": {"Cl120": 0.0, "Cl121": 0.0}, "homo_lumo_gap_eV": {"r²SCAN+rVV10": 3.5, "HSE06-D3(BJ)": 4.8}}, {"state": "the path's start", "is": "no minimum, but the point from which DFT's free relaxation began, as the potential's search placed it", "energy_eV": -0.48, "lengths_Å": {"Si85–Cl120": 3.26, "Cl120–Cl121": 2.11}}, {"state": "the path's end", "is": "a minimum", "energy_eV": -2.55, "lengths_Å": {"Si85–Cl120": 2.1, "Cl120–Cl121": 2.8}, "bonded_neighbours_Å": {"Si85": "C82 1.86, C73 1.86, C83 1.87, Cl120 2.10", "Cl120": "Si85 2.10", "Cl121": "none"}, "bader_charges_e": {"Si85": 2.78, "Cl120": -0.66, "Cl121": -0.14}, "moments_muB": {"cell": 1.0, "Cl121": 0.83, "Cl120": 0.14}, "gap_eV": {"r²SCAN+rVV10": 0.25, "HSE06-D3(BJ)": 1.02}, "dipole_e_Å": -1.33}, {"state": "the surface after the step", "is": "a minimum", "lengths_Å": {"Si85–Cl120": 2.07}, "bonded_neighbours_Å": {"Si85": "C83 1.87, C82 1.87, C73 1.87, Cl120 2.07", "Cl120": "Si85 2.07"}, "bader_charges_e": {"Si85": 2.79, "Cl120": -0.76}, "gap_eV": {"r²SCAN+rVV10": 2.82, "HSE06-D3(BJ)": 3.42}, "band_edges_from_the_vacuum_eV": {"r²SCAN+rVV10": {"highest_filled": -6.28, "lowest_empty": -3.46}, "HSE06-D3(BJ)": {"highest_filled": -6.67, "lowest_empty": -3.25}}, "dipole_e_Å": -1.12}, {"state": "the leaving gas", "is": "an atom of Cl", "bonded_neighbours_Å": {"Cl121": "none"}, "bader_charges_e": {"Cl121": 0.0}, "moments_muB": {"molecule": 1.0, "Cl121": 1.0}}]}, "structures": {"about": "Positions in Å of the reacting groups and the atoms that hold them, with the vacuum along +z. The minima and saddles are r²SCAN+rVV10's. The slab is periodic in its plane, so two bonded atoms may be printed a cell apart.", "the path's start": "C73 -0.88 4.61 14.69; C82 -3.55 3.07 14.69; C83 -3.55 6.15 14.69; Si85 -2.66 4.61 15.26; Cl120 -2.35 4.24 18.48; Cl121 -1.52 3.23 20.14", "the path's end": "C73 -0.89 4.61 14.66; C82 -3.55 3.08 14.66; C83 -3.55 6.15 14.67; Si85 -2.66 4.61 15.23; Cl120 -2.69 4.66 17.33; Cl121 -1.62 2.80 19.13"}, "notes_on_the_results": {"doubts": ["It ends on a hexagonally stacked bilayer, which is one of this polytype's two sorts of terrace."]}, "run_times": ["search for the step's paths with the learned potential PET-MAD and D3(BJ) (121 atoms): 1,006 s on 16 vCPUs (AMD EPYC).", "starts for a second search with the learned potential PET-MAD and D3(BJ) (121 atoms): 376 s on 8 vCPUs (AMD EPYC).", "searches for saddles and their ends with a learned potential, and not DFT (121 atoms): 65 s on one shared H100.", "search for the lowest product with the learned potential PET-MAD and D3(BJ) (121 atoms): 149 s on 16 vCPUs (AMD EPYC).", "first guesses at the step's saddles with the learned potential PET-MAD and D3(BJ) (121 atoms): 351 s on 16 vCPUs (AMD EPYC).", "relaxations with a learned potential, and not DFT (120 atoms): 12 s on one shared H100.", "checks of the proposed structures with the learned potential PET-MAD and D3(BJ) (121 atoms): 33 s on 8 vCPUs (Intel Xeon).", "single points of a molecule or a capped cluster in HSE06-D3(BJ), ωB97M-V, r²SCAN+rVV10, in a triple-zeta basis, in PySCF, 5 runs (1 to 15 atoms): 7 to 243 s each on 8 vCPUs (AMD EPYC, Intel Xeon).", "CCSD(T) of a molecule or a capped cluster in a triple-zeta basis, with MP2 in a quadruple-zeta one, in PySCF, 2 runs (13 to 15 atoms): 183 to 821 s each on 16 vCPUs (AMD EPYC).", "CCSD(T) of a molecule or a capped cluster in a triple-zeta basis, with MP2 in a quadruple-zeta one, in PySCF, 3 runs (1 to 14 atoms): 6 to 90 s each on 8 vCPUs (AMD EPYC, Intel Xeon)."]}